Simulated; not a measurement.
{"formula": "Pd(NO3)2", "space_group": "P2_1/c", "property": "relaxed structure and formation energy", "method": {"name": "r²SCAN+rVV10", "program": "dft", "known_error": "On layered crystals in our tests, it missed measured formation enthalpies by 0.08 eV per atom and volumes by 1.9% on average. Its competing phases and elements may have used any of our builds. Put on one zero, their energies agreed within 0.13 meV per atom in nine of ten, but about one magnetic run in fifty ended in another state."}, "notes": ["A learned potential took the relaxation's first steps, and DFT finished it. No distortion of lower symmetry was looked for, except any that an order of spins or orbitals brings, so the crystal may be unstable against one.", "The hull is built from a list of measured and predicted phases of these elements, in the same method. Most of those were relaxed by a learned potential and then loosely by DFT, which in a few left the potential's cell as it was.", "In our tests the cohesive energies of 22 transition metals missed by 0.4 eV per atom on average, and a compound carries its elements' errors in proportion.", "A label such as O1 counts that element's sites, in the structure's order.", "The formation energy is relative to fcc Pd (ferromagnetic in r²SCAN+rVV10, unlike the real metal; the moments lower that metal by about 10 meV per Pd atom), N₂ molecules and O₂ molecules.", "Our list of phases has no other structure of this formula, so none was compared.", "In our tests on compounds of Rh, Ir, Pd, Pt or Au with oxygen or a halogen, the gap in r²SCAN+rVV10 was typically 30 to 50% narrower than HSE06's, which may itself be too wide."], "values": {"formation_energy_eV_per_atom": -0.355, "energy_above_hull_meV_per_atom": 0, "cohesive_energy_eV_per_atom": 3.81, "band_gap_eV": 1.84, "gap_is_direct": true, "least_direct_gap_eV": 1.84, "density_g_per_cm3": 3.63, "volume_Å3_per_atom": 11.72, "magnetic_order": "none", "dimensions_of_bonding": 2, "is_polar": false, "nearest_neighbours_Å": {"N–O": 1.21, "Pd–O": 2.01}, "neighbours": {"Pd": "4 O (2 at 2.01 and 2 at 2.02 Å) [PdO₄ square]", "N": "3 O (1 at 1.21, 1 at 1.27 and 1 at 1.29 Å)", "O1": "1 N at 1.29 Å and 1 Pd at 2.02 Å (N–O–Pd 114°)", "O2": "1 N at 1.27 Å and 1 Pd at 2.01 Å (N–O–Pd 124°)", "O3": "1 N at 1.21 Å"}, "lowest_mixture_of_other_formulas": [{"formula": "N2O4", "space_group": "Im-3", "share_of_atoms": 0.667, "formation_energy_eV_per_atom": -0.233, "structure_is_from": "the Materials Project"}, {"formula": "PdO2", "space_group": "Pnnm", "share_of_atoms": 0.333, "formation_energy_eV_per_atom": -0.506, "structure_is_by_analogy": true}], "energy_above_that_mixture_meV_per_atom": -32}, "measured": ["Measured on Pd(NO3)2 (phase not stated): formation enthalpy -272 kJ/mol (298 K, anhydrous).", "Measured on Pd(NO3)2 (phase not stated): formation enthalpy -272 kJ/mol, or -0.313 eV/atom (298 K, anhydrous)."], "structure": {"cell": {"a": 4.61, "b": 5.93, "c": 8.138, "beta": 108.53}, "sites": [["Pd", "2a", 0, 0, 0], ["N", "4e", 0.2939, 0.1848, 0.328], ["O", "4e", 0.031, 0.1935, 0.2099], ["O", "4e", 0.3315, 0.1919, 0.9614], ["O", "4e", 0.5015, 0.0684, 0.3171]], "relaxed_in": "r²SCAN+rVV10", "before_relaxation": {"source": "a calculated one from the Materials Project", "space_group": "P2_1/c", "cell": {"a": 4.91, "b": 6.199, "c": 8.26, "beta": 107}, "sites": [["Pd", "2a", 0, 0, 0], ["N", "4e", 0.2812, 0.1847, 0.3242], ["O", "4e", 0.0342, 0.1865, 0.2091], ["O", "4e", 0.3096, 0.1911, 0.9537], ["O", "4e", 0.4823, 0.0738, 0.3154]]}}, "notes_on_the_results": {"notes": ["Through its 4 O, Pd shares corners with 4 N. Through its 3 O, N shares corners with 2 Pd.", "The strongest bonds, judged by their lengths, form layers, and the shortest contact between those is O–O at 2.71 Å.", "No moments survive from a start with parallel spins.", "The band gap is direct, at the zone-boundary point k = (0.5, 0, 0). The valence bands are as high at Γ, to within 0.01 eV. Here k is in the reciprocal axes of the conventional cell."]}, "run_times": {"relaxation_and_ground_state": ["r²SCAN+rVV10 single point (18 atoms, 54 k-points, spin-polarised): 5 s on 16 vCPUs (AMD EPYC).", "r²SCAN+rVV10 relaxation, 2 runs (18 atoms): 5 s (200 k-points, 2 steps) and 8 s (54 k-points, 11 steps) on 16 vCPUs (AMD EPYC).", "r²SCAN+rVV10 single point with band energies (18 atoms, 54 k-points, bands at 101 k-points): 5 s on 16 vCPUs (AMD EPYC).", "r²SCAN+rVV10 single point with band energies (18 atoms, 54 k-points, bands at 11 k-points): 9 s on 4 vCPUs (AMD EPYC).", "Together these used 6.7 vCPU-minutes."]}}